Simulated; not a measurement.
{"formula": "La4P2SeCl", "space_group": "P2/m", "property": "optical response and colour of a metal", "method": {"name": "r²SCAN+rVV10", "program": "dft", "known_error": "In our tests on 21 metals, its reflectance near 633 nm missed the measured one by 4 percentage points in the median, but by 19 to 28 in copper, TiN and AuAl₂, and in an earlier test by 38 in VN."}, "notes": ["The spectrum is that of independent particles, without local fields or spin–orbit coupling. The free electrons' damping isn't calculated, but taken as 0.1 eV. The transitions between bands are smeared by 0.1 eV, and their lifetimes, which would smooth peaks and dips, are left out.", "A reflectance is a flat surface's at normal incidence, and the colour is that of its mirror reflection in daylight. They and ε are means over polarisations. The film is free-standing and has that mean ε, and the sunlight is AM1.5G. The sphere is far smaller than the wavelength, and a value for a range is a mean over photon energy. The dip is the lowest clear local minimum from 390 to 750 nm, and its place is only rough.", "r²SCAN+rVV10 misplaces the f levels of La, so the transitions from or to them are unreliable.", "The lowest plasmon is taken as the first energy at which ε₁ rises through zero with an ε₂ under 2, or under 5 if that zero is sharp. The strongest peak of energy loss can lie far higher."], "structure": {"cell": {"a": 7.323, "b": 4.232, "c": 7.474, "beta": 109.13}, "sites": [["La", "2m", 0.2529, 0, 0.7708], ["La", "2n", 0.2379, 0.5, 0.2254], ["P", "1a", 0, 0, 0], ["P", "1e", 0.5, 0.5, 0], ["Se", "1f", 0, 0.5, 0.5], ["Cl", "1g", 0.5, 0, 0.5]], "relaxed_in": "r²SCAN+rVV10", "starting_structure": "a calculated one from the Alexandria database"}, "values": {"unscreened_plasma_energy_of_free_electrons_eV": 3.49, "least_unscreened_plasma_energy_over_polarisations_eV": 2.74, "polarisation_of_plasmon_and_onset": "in the direction in which the crystal conducts best", "lowest_plasmon_eV": 1.88, "interband_onset_eV": null, "width_of_clear_window_above_plasmon_eV": 0.0, "reflectance_percent": {"450 nm": 22, "550 nm": 12, "633 nm": 9, "650 nm": 14}, "permittivity_at_633_nm": {"ε1": 0.83, "ε2": 1.5}, "dip_in_reflectance": {"wavelength_nm": 610, "reflectance_percent": 7}, "interband_ε2": {"0.5 eV": 25, "0.75 eV": 25, "1 eV": 10, "1.25 eV": 4.2, "1.5 eV": 2.3, "2 eV": 1.3, "3 eV": 4.2, "5 eV": 7.1}, "colour_CIELAB": {"L*": 41, "a*": -2, "b*": -20, "C*": 20}, "sunlight_absorbed_by_an_opaque_piece_percent": 52, "daylight_through_a_10_nm_film_percent": 81, "width_of_hyperbolic_range_eV": 0.0, "absorption_of_a_small_sphere_in_water_um2_per_um3": {"400 to 700 nm": 13, "700 to 1350 nm": 27}, "mean_interband_ε2_from_800_to_2500_nm": 12}, "ground_state": {"method": "r²SCAN+rVV10", "program": "dft", "energy_above_hull_meV_per_atom": 0, "magnetic_order": "none"}, "notes_on_the_results": {"notes": ["The free electrons' plasma energy is 3.49 eV (3.8 at 10° from a, 3.8 along b and 2.7 nearly perpendicular to the ab plane). The plasmon is given for light polarised in the direction in which the crystal conducts best. With the transitions between bands, the lowest plasmon lies at 1.88 eV, where that polarisation's ε₁ rises through zero and ε₂, with the free electrons' part, is 1.5.", "Up to 8 eV, the mean ε₂ of the transitions between bands has local peaks of 9.3 at 4.6 eV and 7.1 at 7.2 eV. For light polarised in the direction in which the crystal conducts best, the ε₂ of the transitions between bands is already over 1 at 0.3 eV, the lowest energy that is looked at, so no onset is given. It is over 1 at the plasmon, so no clear window, in which it would stay under 1, opens there.", "At 633 nm, depending on the polarisation, the reflectance runs from 8 to 10%, a contrast of 2 points.", "Between 0.5 and 5 eV, a small sphere of it in water absorbs with its most prominent peak at 1.59 eV, where its cross-section for each volume is 81 μm² per μm³ and ε is −3.2 + 1.7i for the polarisation that absorbs most. The sphere's plasmon needs ε₁ near −3.5 and a small ε₂.", "From 0.55 eV to 0.79 eV, ε₁ is negative for one polarisation and positive for another, and that is the widest of several such stretches. But to count as hyperbolic it has to be larger in size than ε₂ in both, and no such range is 0.05 eV wide. Within that stretch it comes nearest at 0.64 eV, where ε is −52 + 17i along b and 18 + 27i nearly perpendicular to the ab plane."]}, "run_times": {"this_property": ["r²SCAN+rVV10 single point with independent-particle optics (8 atoms, 250 k-points, 149 bands, k·p interpolation between the k-points): 45 s on 16 vCPUs (Intel Xeon)."]}}